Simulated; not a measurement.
{"formula": "Sr2CuRuO6", "space_group": "I4/m", "property": "surface energy and work function", "of": {"face": "(1 0 1)", "terminations": ["O, with Sr at 0.29 Å beneath it as cut", "Cu, with O at 0.83 Å beneath it as cut"]}, "method": {"name": "r²SCAN on a slab", "program": "dft"}, "notes": ["The cut breaks 14.9 Sr–O (2.61 to 2.63 Å) and 11.2 Cu–O (1.87 to 2.45 Å) bonds per nm², for the two new faces together.", "The slab's two sides differ, so its energy and stress are their means, and any pair of numbers is in the order of the terminations.", "The slab is bare and stoichiometric. A learned potential (PET-OMat) chose its cut and starting positions, from which r²SCAN relaxed it, with its middle held.", "The remaining notes are on the crystal's structure and ground state.", "r²SCAN binds monovalent Cu in oxides too weakly against divalent Cu and the metal, by about 0.1 eV for each Cu atom in our test against measurement. So it makes Cu₂O unstable against CuO and Cu, though the real one is stable.", "Without a U, r²SCAN can turn an insulating oxide or halide with moments into a metal.", "r²SCAN can give a metal moments that are too large, or that the real one lacks, and can choose the wrong order."], "caution": "Some of these results are doubtful; see the notes after them.", "values": {"mean_surface_energy_J_per_m2": null, "work_function_eV": null}, "structure": {"cell": {"a": 5.236, "c": 8.798}, "sites": [["Sr", "4d", 0, 0.5, 0.25], ["Cu", "2a", 0, 0, 0], ["Ru", "2b", 0, 0, 0.5], ["O", "4e", 0, 0, 0.2787], ["O", "8h", 0.1843, 0.3063, 0]], "relaxed_in": "r²SCAN", "starting_structure": "a calculated one from the Alexandria database", "slab": {"atoms": 60, "thickness_A": 13.5, "surface_cell": {"a": 5.75, "b": 9.37, "gamma": 96.0}}}, "ground_state": {"method": "r²SCAN", "program": "dft", "energy_above_hull_meV_per_atom": 38, "magnetic_order": "antiferromagnetic"}, "notes_on_the_results": {"notes": ["The slab, or the cell that it's set against, may not have kept the crystal's state of spins and orbitals. So its figures are unreliable, and none is given as a value.", "The remaining notes are on the crystal's structure and ground state.", "The ground state leaves out spin–orbit coupling, which is strong on Ru, and can change or remove the moments, and with them the order and any gap."], "on_the_method": {"known_error": "None applies, since it gives no value."}}, "run_times": {"this_property": ["The learned potential PET-OMat, first guess at the structure, which DFT may not use (20 atoms): 11 s on 4 vCPUs (Intel Xeon).", "The learned potential PET-OMat, screening and relaxations of candidate slabs, 5 runs: from 1.9 min (at most 96 atoms, 1 face) to 7.6 min (at most 153 atoms, 6 faces) on 16 vCPUs (AMD EPYC), summing to 19 min.", "r²SCAN relaxation in a fixed cell, 4 runs (spin-polarised, cell with vacuum): from 5.3 min (60 atoms, 28 k-points, 12 steps) to 13 min (60 atoms, 28 k-points, 11 steps) on 16 vCPUs, summing to 36 min.", "r²SCAN single point, 7 runs (spin-polarised): from 63 s (20 atoms, 960 k-points) to 13 min (80 atoms, 50 k-points, cell with vacuum) on 16 vCPUs, summing to 40 min.", "Together these used 26 vCPU-hours.", "These runs were for 4 cuts of its faces together."]}}